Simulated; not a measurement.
{"reaction": "GaH2(OH) → GaH2 + OH", "what": "Loss of OH from dihydrido(hydroxo)gallium as a radical, in the gas", "ligands": {"OH": "hydroxo"}, "about": "Each species is calculated as one uncharged molecule in vacuum, in its lowest form found, whatever its form in a real solid, liquid or vapour. Molecules are chosen to fill series, and some have never been made.", "series": ["Loss of OH from MH2(OH) as a radical, in the gas", "Loss of X from GaH2X as a radical, in the gas", "Loss of OH from Ga(OH)Z2 as a radical, in the gas"], "method": {"program": "The DFT code, in Gaussian basis sets, with all electrons and scalar relativity (X2C).", "structures": "Shapes, conformers and spins were searched with the learned potential OrbMol-v2. The lowest few of each spin were then relaxed in PBE0-D3(BJ), which also gave the harmonic vibrations. That used x2c-TZVPPall on C and H, and the energies' basis on other atoms.", "energies": "Single points on those structures, each with a search for lower electronic states, in x2c-TZVPPall (quadruple zeta from K on) with added diffuse functions, and with no counterpoise correction. Open shells are unrestricted, and so is a singlet where that lowers it. Each species has the spin that is lowest in ωB97M-V, which is the main method. ωB97M(2) is a double hybrid.", "CCSD(T)": "On restricted Hartree–Fock orbitals, in x2c-TZVPPall, plus MP2's change on going to x2c-QZVPPall with added diffuse functions. Hf to Hg instead have cc-pwCVTZ-PP and cc-pwCVQZ-PP, with core potentials. The valence is correlated, with any shells just under it, and the rest is frozen. It isn't extrapolated to a complete basis.", "thermal_terms": "An ideal gas at 1 bar, of rigid rotors with PBE0-D3(BJ)'s unscaled harmonic vibrations. The entropy of modes under about 100 cm⁻¹ is damped by Grimme's formula. Only one conformer counts, so entropies and free energies of floppy molecules are rough. All the methods share these terms, and the spin–orbit shift.", "charges_and_bond_orders": "Intrinsic charges and spin populations come from the DFT code's own form of intrinsic atomic orbitals, and bond orders are Wiberg–Mayer indices in similar orbitals.", "spin_orbit_coupling": "Only degenerate radicals' first-order lowering is counted, from their PBE0 orbitals, or for a free atom from the DFT code's built-in PBE atom."}, "check_against_measurements": "This reaction counts as unchecked, as the check had too few cases like it. On 36 measured main-group bond enthalpies (nearly all to H, halogens or alkyls, and none of them to Ga or In), ωB97M-V is off by a mean of 10 kJ/mol (3.1%), and passes the marks that were set beforehand.", "check_of_the_search": "Of 139 random reactions that were searched again, with 2.5 times the effort and other random starts, 0 of 263 species and 2 of 32 saddles came out over 4 kJ/mol lower. The largest fall in a barrier was 41 kJ/mol (13%). The reaction enthalpies moved by a mean of 0.1 kJ/mol (0.04%). That leaves out 1 whose repeat hadn't ended.", "products_less_reactants": {"enthalpy_at_298_K_kJ_per_mol": {"ωB97M-V": 447.7, "PBE0-D3(BJ)": 436.6, "r²SCAN-D4": 439.4, "ωB97M(2)": 457.4, "CCSD(T)": 456.9}, "agreement": "The 5 values agree on its sign. They span 21 kJ/mol, or 5% of ωB97M-V's.", "its_parts_kJ_per_mol": {"ωB97M-V electronic energy": 463.3, "spin–orbit shift": -0.8, "PBE0-D3(BJ) zero-point energy": -21.9, "heating to 298 K": 7.1}, "PBE0-D3(BJ)_entropy_at_298_K_J_per_mol_K": 146, "ωB97M-V_Gibbs_energy_at_1_bar_kJ_per_mol": {"298 K": 404, "500 K": 375, "700 K": 345}, "D3(BJ)_dispersion's_part_of_PBE0's_value_kJ_per_mol": 1.9}, "the_broken_bond_in_PBE0-D3(BJ)": {"ligand": "OH", "distances_Å": {"Ga–O": 1.781}, "bond_order": 0.92, "relaxed_force_constant_N_per_m": 371, "ligand's_intrinsic_charge_e": -0.44, "ligand's_Bader_charge_e": -0.65, "electronic_energy_to_part_the_unrelaxed_fragments_kJ_per_mol": 455, "their_relaxation_afterwards_kJ_per_mol": {"the rest": -4, "the ligand": 0}}, "ceilings_on_the_rate": {"method": "A rough ceiling, as no path was searched: the equilibrium constant, times the rate at which the two products would rejoin if every collision of hard spheres 5 Å across did so, and at most kT/h. A barrier to rejoining, a change of spin or the need to line up makes the real rate lower, perhaps by powers of ten. It's the forward rate alone, in the high-pressure limit, so a small molecule at a reactor's pressure can be far slower, and a surface far faster. The rates aren't checked against measurements, and an error of 10 kJ/mol changes one 8-fold at 300 °C. The methods share their entropies, whose error can be tenfold too, and isn't in the spread.", "200 °C": {"log10_of_the_rate_per_s": {"ωB97M-V": -31.8, "PBE0-D3(BJ)": -30.6, "r²SCAN-D4": -30.9, "ωB97M(2)": -32.9, "CCSD(T)": -32.8}, "spread_across_methods_in_powers_of_ten": 2.3, "in_ωB97M-V": {"set_by": "the products' parting", "ΔH_kJ_per_mol": 448, "log10_of_the_prefactor_of_exp(−ΔH/RT)_per_s": 17.7}}, "300 °C": {"log10_of_the_rate_per_s": {"ωB97M-V": -23.2, "PBE0-D3(BJ)": -22.2, "r²SCAN-D4": -22.4, "ωB97M(2)": -24.1, "CCSD(T)": -24.0}, "spread_across_methods_in_powers_of_ten": 1.9, "in_ωB97M-V": {"set_by": "the products' parting", "ΔH_kJ_per_mol": 448, "log10_of_the_prefactor_of_exp(−ΔH/RT)_per_s": 17.6}}, "400 °C": {"log10_of_the_rate_per_s": {"ωB97M-V": -17.2, "PBE0-D3(BJ)": -16.3, "r²SCAN-D4": -16.5, "ωB97M(2)": -17.9, "CCSD(T)": -17.9}, "spread_across_methods_in_powers_of_ten": 1.6, "in_ωB97M-V": {"set_by": "the products' parting", "ΔH_kJ_per_mol": 448, "log10_of_the_prefactor_of_exp(−ΔH/RT)_per_s": 17.6}}}, "species": [{"species": "GaH2(OH)", "name": "dihydrido(hydroxo)gallium", "formula": "H3GaO", "spin": "singlet", "starts_relaxed": {"by the learned potential": 24, "by DFT, until clearly higher": 3}, "in_PBE0-D3(BJ)": {"bonds_to_the_centre": [{"ligand": "H", "count": 2, "distances_Å": {"Ga–H": 1.54}, "bond_order": 0.94, "relaxed_force_constant_N_per_m": 242, "ligand's_intrinsic_charge_e": -0.16}, {"ligand": "OH", "count": 1, "distances_Å": {"Ga–O": 1.781}, "bond_order": 0.92, "relaxed_force_constant_N_per_m": 371, "ligand's_intrinsic_charge_e": -0.44}], "angles_degrees": {"H–Ga–H": [129], "H–Ga–O": [113, 117]}, "centre's_charge_e": {"intrinsic": 0.78, "Bader": 1.39}, "dipole_moment_D": 1.5, "highest_filled_level_eV": -8.58, "orbital_gap_eV": 7.33, "zero_point_energy_kJ_per_mol": 70.8, "entropy_at_298_K_J_per_mol_K": 263, "strongest_harmonic_infrared_bands_[cm⁻¹,km/mol]": [[472, 96], [682, 174], [854, 101], [1998, 145], [2044, 126]], "atoms_Å": "Ga 0.000 0.000 0.000; H 0.394 -1.462 -0.280; H 0.670 1.308 -0.489; O -1.439 0.155 1.039; H -1.697 1.058 1.222"}}, {"species": "GaH2", "name": "gallium dihydride", "formula": "H2Ga", "spin": "doublet", "⟨S²⟩_in_ωB97M-V": 0.752, "starts_relaxed": {"by the learned potential": 8, "by DFT, until clearly higher": 3}, "in_PBE0-D3(BJ)": {"bonds_to_the_centre": [{"ligand": "H", "count": 2, "distances_Å": {"Ga–H": 1.58}, "bond_order": 0.95, "relaxed_force_constant_N_per_m": 196, "ligand's_intrinsic_charge_e": -0.14}], "angles_degrees": {"H–Ga–H": [121]}, "centre's_charge_e": {"intrinsic": 0.29, "Bader": 0.75}, "centre's_intrinsic_spin_population": 0.84, "dipole_moment_D": 0.19, "highest_filled_level_eV": -5.59, "orbital_gap_eV": 3.2, "zero_point_energy_kJ_per_mol": 26.4, "entropy_at_298_K_J_per_mol_K": 225, "strongest_harmonic_infrared_bands_[cm⁻¹,km/mol]": [[737, 116], [1803, 93], [1872, 370]], "atoms_Å": "Ga 0.000 0.000 0.000; H -1.482 -0.367 0.408; H 0.833 -0.936 -0.963"}}, {"species": "OH", "name": "hydroxyl radical", "formula": "HO", "smiles": "[OH]", "spin": "doublet", "⟨S²⟩_in_ωB97M-V": 0.753}], "run_times": ["search over shapes, conformers and spins, with the learned potential OrbMol-v2, 3 runs (2 to 5 atoms): 14 to 23 s each on 4 vCPUs (AMD EPYC, Intel Xeon).", "PBE0-D3(BJ) relaxations and vibrations, in the DFT code, 3 runs (2 to 5 atoms): 5 to 88 s each on 4 vCPUs (AMD EPYC).", "single points in four functionals, with PBE0's charges and bond orders, in the DFT code, 3 runs (2 to 5 atoms): 8 to 28 s each on 4 vCPUs (AMD EPYC).", "CCSD(T) in a triple-zeta basis, and MP2 in a quadruple-zeta one, in the DFT code, 3 runs (2 to 5 atoms): 3 to 12 s each on 4 vCPUs (AMD EPYC).", "PBE0-D3(BJ) single points of the two unrelaxed fragments, in the DFT code (3 atoms): 9 s on 4 vCPUs (AMD EPYC)."]}